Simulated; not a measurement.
{"formula": "La2Cu7Al3", "space_group": "P2/m", "property": "Bader charges", "method": {"name": "r²SCAN, with Bader's analysis of the density", "program": "our DFT code", "known_error": "In our tests on over 100 crystals, our DFT code's and VASP's mean charges of an element differed by 0.01 e in the median, and by about 0.3 e at most, in perchlorates, where our DFT code's match a calculation with all the electrons."}, "notes": ["Sites are numbered by element in the order of the structure's list, and are given only where an element's atoms differ by 0.05 e or more.", "A Bader charge is not an oxidation state: in a salt it's usually smaller, and in an alloy it also counts how the atoms share the space.", "Our own script averages the atoms' charges, and gives any maximum of the density on a bond between two like atoms of a non-metal or metalloid to those atoms.", "Electrons between the atoms, as in an electride, count as an atom's unless the density has a maximum there."], "values": {"mean_charges_e": {"La": 1.41, "Cu": -0.73, "Al": 0.77}, "charges_of_unlike_sites_e": {"Cu1": -0.61, "Cu2": -0.56, "Cu3": -0.84, "Cu4": -0.92, "Cu5": -0.65, "Al1": 0.59, "Al2": 0.86}, "mean_basin_volumes_Å3": {"La": 21.3, "Cu": 16.7, "Al": 12.9}}, "structure": {"cell": {"a": 5.251, "b": 4.182, "c": 9.024, "beta": 90.77}, "sites": [["La", "2m", 0.2533, 0, 0.2477], ["Cu", "1b", 0, 0.5, 0], ["Cu", "1e", 0.5, 0.5, 0], ["Cu", "1f", 0, 0.5, 0.5], ["Cu", "2m", 0.2435, 0, 0.5839], ["Cu", "2m", 0.2502, 0, 0.9179], ["Al", "1h", 0.5, 0.5, 0.5], ["Al", "2n", 0.239, 0.5, 0.7563]], "relaxed_in": "r²SCAN", "starting_structure": "a calculated one from the Materials Project"}, "ground_state": {"method": "r²SCAN", "program": "our DFT code", "energy_above_hull_meV_per_atom": 0, "magnetic_order": "none"}, "run_times": {"this_property": ["Our DFT code, r²SCAN single point with Bader charges (12 atoms, 448 k-points): 28 s on 16 vCPUs (AMD EPYC)."]}}